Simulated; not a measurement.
{"formula": "BaAu3In", "space_group": "Cmcm", "property": "orbital make-up of the electronic states", "method": {"name": "r²SCAN, with Löwdin's projections of the states", "program": "our DFT code", "known_error": "In our tests on 61 crystals, our DFT code and VASP agreed within 0.05 eV on a centre and 1 point on a share nine times in ten, but another choice of orbitals often changes a share by 10 to 60% of itself, and typically moves a centre by 0.1 eV, or by 0.3 for an early metal's d and 0.7 for a metal's p."}, "notes": ["Our DFT code projects the states on free atoms' orbitals, made orthogonal by Löwdin's method, and our own script averages over energy, so counts and shares are approximate.", "A shell's centre is the mean energy of the middle 80% of its filled states, over all its element's atoms, and its marks are the means around their 10% and 90% points. Its count includes its share of the bonds, so a formally empty shell has one too.", "Energies are from the Fermi level, and states are counted down to −12 eV, or −17 for Ba 5p, In 5s and In 5p. A shell may have gaps between its marks, so its centre is a mean and needn't be a level. Weight in a distant band can pull a mark far out, and the centre too.", "Densities of states are of both spins, and are converged to about 5%, except beside narrow peaks and in dips. Those at the Fermi level are averaged over about 0.1 eV, so beside a steep edge they take in its tail.", "The rest of the states lies in shells that aren't named, such as most elements' outer s, or in no orbital, as between the atoms. Most metals' empty p shells aren't projected on, so their neighbours' counts and shares take in part of that weight.", "The empty d shell of Ba is projected on for the shares, and not for the counts.", "The d shell of Ba is wide enough to take in part of the neighbours' states, so its weight at the Fermi level can be too high.", "These states are calculated without spin–orbit coupling, which would split Au 5d, Ba 5p and In 5p."], "values": {"filled_shells": {"Ba 5p": {"electrons_per_atom": 6.0, "centre_eV": -13.79, "lower_mark_eV": -14.0, "upper_mark_eV": -13.3}, "Au 5d": {"electrons_per_atom": 9.8, "centre_eV": -4.5, "lower_mark_eV": -5.6, "upper_mark_eV": -3.3}, "In 5s": {"electrons_per_atom": 1.6, "centre_eV": -4.96, "lower_mark_eV": -7.9, "upper_mark_eV": -0.9}, "In 5p": {"electrons_per_atom": 1.9, "centre_eV": -3.59, "lower_mark_eV": -6.8, "upper_mark_eV": -0.5}}, "states_at_the_fermi_level_per_eV_per_atom": 0.35, "mean_states_per_eV_per_atom_in_ranges_from_the_fermi_level": {"−1.5 to 0 eV": 0.3, "−0.3 to 0 eV": 0.28, "0 to 0.3 eV": 0.42, "0 to 1.5 eV": 0.48}, "shares_at_the_fermi_level_percent": {"In 5p": 32, "Ba 5d": 27, "Au 5d": 9, "In 5s": 5, "the rest": 28}, "states_at_the_fermi_level_per_eV_per_atom_of_its_element": {"Ba 5d": 0.48, "Au 5d": 0.051, "In 5s": 0.088, "In 5p": 0.55}}, "structure": {"cell": {"a": 4.119, "b": 27.226, "c": 4.584}, "sites": [["Ba", "4c", 0, 0.0796, 0.25], ["Au", "4c", 0, 0.368, 0.25], ["Au", "4c", 0, 0.4707, 0.25], ["Au", "4c", 0, 0.6948, 0.25], ["In", "4c", 0, 0.7949, 0.25]], "relaxed_in": "r²SCAN", "starting_structure": "a calculated one from the Alexandria database"}, "ground_state": {"method": "r²SCAN", "program": "our DFT code", "energy_above_hull_meV_per_atom": 50, "magnetic_order": "none"}, "notes_on_the_results": {"notes": ["Within 1.5 eV of the Fermi level the density of states, per eV and atom and averaged over about 0.1 eV, is highest (0.53) at +0.40 eV. Within 1.5 eV of the Fermi level it is lowest (0.25) at −0.75 eV."]}, "run_times": {"this_property": ["Our DFT code, r²SCAN single point with density of states, 2 runs (10 atoms, 648 k-points, 3,584-point k-mesh for the density of states): 76 to 85 s each on 16 vCPUs (AMD EPYC).", "Of these, the runs added for the analysis of the shells (methods run: r²SCAN) used 20 vCPU-minutes.", "Of these, the runs added for the analysis of the Fermi level (methods run: r²SCAN) used 23 vCPU-minutes.", "A calculation may also rest on runs that weren't added for it."]}}